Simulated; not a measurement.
{"property": "core-level binding energies and their shifts (XPS)", "surface": "β-Si₃N₄(0001) with 6.0 NH₂ and 6.0 NH per nm²", "species": "SiF2 (silicon difluoride), after a reaction on the surface. It has become F2H2NSi (with NH2 from the slab, bonded to the surface's Si). Within the slab 1 Si–N bond opened.", "structure_from": "r²SCAN+rVV10 in our DFT code relaxed it, after a search with a learned potential. That search was for the whole adsorbate and met this product on the way, so other products may lie lower, and the barrier to it wasn't calculated. In that functional it lies at -1.96 eV from the clean slab and the free adsorbate.", "series": ["Core levels of the products of the adsorption of SiF2 on the metals, nitrides and oxides that meet in selective deposition, changing the surface"], "slab": "The slab was cut from the bulk crystal, with five atomic planes. Its lowest layers are held at the bulk's places, and their cut bonds are capped with H. Its top was annealed with the learned potential PET-MAD-S 1.6, and r²SCAN+rVV10 then chose among several forms. Here its cell has 46 Si, 69 N, 45 H and 2 F in all, on 1.50 nm², which makes 0.67 of the added species per nm². The crystal's own narrow channels run straight through the slab, to its held back.", "definition": "A binding energy is the energy that takes one electron out of that atom's core shell, with the other electrons relaxed and the nuclei held, as in the main line of an X-ray photoelectron spectrum (XPS). It counts from the clean face's vacuum level, with the substrate's own lines held where they are on the clean face, as spectra are aligned in practice. A measured spectrum counts from the sample's Fermi level, and so lies several eV lower, so it's the distances between the lines here, the substrate's included, that compare with one. A shift is this line less the other, so that a positive one is a higher binding energy. Its initial-state part is the change in the depth of the shell's Kohn–Sham level without a hole, and its final-state part is the rest, which is negative where the hole is better screened. Satellites, multiplets and vibrations are left out.", "method": "Plane-wave PAW DFT in VASP 6.6.1, in r²SCAN, HSE06 and PBEsol, all on that one structure, with a cutoff of 450 eV, real-space projectors, Gaussian smearing of 0.05 eV, the Γ point, and the Coulomb kernel cut off across the vacuum. The PAW files are Si_GW, N_GW, H and F. Each energy is the difference of two self-consistent total energies, with and without the hole (ΔSCF). The hole is spherical and has no spin, and the rest of the core is frozen. The runs have no spin. The electron leaves the slab. Our own classical correction turns the thin slab, with a hole in every cell, into a thick solid with one hole. It treats the hole as a charge in a layered dielectric (after Komsa and Pasquarello, Phys. Rev. Lett. 110, 095505, 2013), whose permittivity is the slab's own answer to a field in r²SCAN. With a hole the bands' fillings are held, with few or no empty bands, so VASP's warnings of too few bands and of their order are expected. The energy is minimised until a step gains under 3 meV, or for at most 16 steps (twice, if those still gain over 30), in PBEsol from the ground state's orbitals, and then in each other functional from the last one's. That aims at the state which grows out of the ground state, though where the hole pulls an empty level down, electrons can drift into it. Charges are Bader's, from critic2, and count the hole's own. They're only a rough guide to a shift, since a hole makes its atom's basin swell, and the border between two atoms of one element moves easily. So a species' gain of Bader electrons overstates what the hole draws from the slab, most of all where its atom is bonded to the surface. A bond here is a distance within about 0.4 Å of the sum of two covalent radii.", "scale": "The calculation gives only differences, so each functional is made to match one measured line of each element, which no shift depends on: Si 2p3/2 at 107.1 eV in SiH4 gas (our estimate from the 107.3 eV that Ozaki et al., 2016 give for Si 2p, which we take for the doublet's centre); F 1s at 694.31 eV in HF gas (as given by Beach, 1985); N 1s at 405.52 eV in NH3 gas (as given by Jana and Herbert, 2023).", "known_errors": "Our lab check was on OH, water and small molecules on oxides, half of them on TiO₂. r²SCAN missed 14 measured shifts between two lines of one element in one sample by 0.30 eV on average, or 11% of their mean size (HSE06 by 0.31 eV and PBEsol by 0.29 eV), and by 1.1 at most, and had the right sign in 14 of the 14 of 0.2 eV or more. It missed 4 distances between lines of unlike elements by 0.34 eV on average, or 0.16% (HSE06 by 0.26 eV and PBEsol by 0.53 eV), and by 0.5 at most. That met our own marks. It had no case like this one, with such a species on this sort of substrate, so these values' errors may be larger. On the molecules by which we chose the PAW files, r²SCAN's shifts differed on average from those of all-electron PySCF, whose whole core relaxes, by 0.18 eV for Si (7%; 6 molecules; 0.11 eV in the final-state part alone), 0.03 eV for F (3%; 8 molecules; 0.01 eV in the final-state part alone) and 0.04 eV for N (1%; 8 molecules; 0.02 eV in the final-state part alone). In tests on a few insulators and semiconductors, a line moved by 0.03 eV on average and 0.16 at most with the holes twice as far apart, at the same coverage (21 holes, in PBEsol); by 0.03 eV on average and 0.10 at most with a thicker slab (9 holes, in PBEsol); by 0.01 eV on average and 0.08 at most with a finer k-mesh (15 holes, in PBEsol); by 0.03 eV on average and 0.13 at most with a cutoff of 600 eV and exact projectors (9 holes, in r²SCAN). Between our thin slabs of one compound, the distance of the substrate's own lines from each other varies by up to about 0.4 eV (0.7 in SrTiO₃). No shift of a surface species from a free molecule was checked against measurements, and such a one also has the error of the face's vacuum level. The lines are for this coverage, and include the field of the species in the other cells. In three PBEsol tests outside metals, a quarter of the coverage moved a line by 0.14 to 0.37 eV, or 14 to 27% of the species' change to the vacuum level. A line also depends on its structure: bonds 0.02 Å shorter moved one molecule's Hf 4f by 0.22 eV.", "substrate": {"about": "Its own lines are of a hole on one atom near the clean slab's middle, which is only 4 Å under its outermost atoms, moved by their initial-state shifts to the mean of that element's atoms there.", "binding_energy_eV": {"Si 2p3/2": {"r²SCAN": 104.67, "HSE06": 104.68, "PBEsol": 104.55}, "N 1s": {"r²SCAN": 400.42, "HSE06": 400.44, "PBEsol": 400.55}}, "standard_deviation_of_those_atoms'_levels_in_r²SCAN_eV": {"Si": 0.05, "N": 0.1}, "electronic_permittivity_in_the_slab's_middle_in_r²SCAN": 4.1, "change_of_the_vacuum_level_from_the_clean_face's_in_r²SCAN_eV": 0.39}, "lines": [{"line": "Si 2p3/2", "atom": "Si1", "which_is": "Si in F2Si, bonded to 2 F, and to N and Si of the surface", "atoms_like_it_with_itself": 1, "bond_lengths_ang": {"F": [1.61, 1.62], "surface N": [1.7], "surface Si": [2.33]}, "height_over_the_clean_face's_outermost_heavy_atom_ang": 0.6, "binding_energy_eV": {"r²SCAN": 105.99, "HSE06": 106.08, "PBEsol": 105.83}, "shifts": [{"from": "the substrate's own line", "eV": {"r²SCAN": 1.32, "HSE06": 1.4, "PBEsol": 1.28}, "initial-state_part_in_r²SCAN_eV": 0.79, "final-state_part_in_r²SCAN_eV": 0.53}, {"from": "free SiF2's Si bonded to 2 F", "eV": {"r²SCAN": -4.22, "HSE06": -4.27, "PBEsol": -4.36}, "initial-state_part_in_r²SCAN_eV": -1.78, "final-state_part_in_r²SCAN_eV": -2.44}], "in_r²SCAN": {"bader_charge_without_and_with_the_hole_e": [2.1, 2.05], "species'_gain_of_bader_electrons_with_the_hole": 0.82, "correction_for_the_hole's_images_already_included_eV": 2.12}}, {"line": "F 1s", "atom": "F2", "which_is": "F in F2Si, bonded to Si", "atoms_like_it_with_itself": 2, "bond_lengths_ang": {"Si": [1.62]}, "height_over_the_clean_face's_outermost_heavy_atom_ang": 1.7, "binding_energy_eV": {"r²SCAN": 690.21, "HSE06": 690.13, "PBEsol": 690.14}, "shifts": [{"from": "free SiF2's F bonded to Si", "eV": {"r²SCAN": -3.0, "HSE06": -2.98, "PBEsol": -3.07}, "initial-state_part_in_r²SCAN_eV": -1.76, "final-state_part_in_r²SCAN_eV": -1.24}], "in_r²SCAN": {"bader_charge_without_and_with_the_hole_e": [-0.86, -0.03], "species'_gain_of_bader_electrons_with_the_hole": 0.46, "range_of_the_like_atoms'_initial-state_shifts_from_this_one_eV": [0.0, 0.08], "correction_for_the_hole's_images_already_included_eV": 2.25}}, {"line": "Si 2p3/2", "atom": "Si3", "which_is": "surface Si bonded to 3 N, and to Si of the species", "atoms_like_it_with_itself": 1, "bond_lengths_ang": {"N": [1.71, 1.73, 1.73], "species Si": [2.33]}, "height_over_the_clean_face's_outermost_heavy_atom_ang": -1.4, "binding_energy_eV": {"r²SCAN": 104.41, "HSE06": 104.47, "PBEsol": 104.35}, "shifts": [{"from": "the substrate's own line", "eV": {"r²SCAN": -0.26, "HSE06": -0.21, "PBEsol": -0.2}, "initial-state_part_in_r²SCAN_eV": -0.21, "final-state_part_in_r²SCAN_eV": -0.05}], "in_r²SCAN": {"bader_charge_without_and_with_the_hole_e": [2.62, 1.9], "correction_for_the_hole's_images_already_included_eV": 1.95}}, {"line": "N 1s", "atom": "N4", "which_is": "surface N bonded to 2 H, and to Si of the species", "atoms_like_it_with_itself": 1, "bond_lengths_ang": {"H": [1.01, 1.01], "species Si": [1.7]}, "hydrogen_bonds": ["accepted from N, 2.32 Å from the H", "donated to N, 2.36 Å from the H"], "height_over_the_clean_face's_outermost_heavy_atom_ang": 1.0, "binding_energy_eV": {"r²SCAN": 402.62, "HSE06": 402.63, "PBEsol": 402.59}, "shifts": [{"from": "the substrate's own line", "eV": {"r²SCAN": 2.2, "HSE06": 2.2, "PBEsol": 2.04}, "initial-state_part_in_r²SCAN_eV": 1.16, "final-state_part_in_r²SCAN_eV": 1.04}], "in_r²SCAN": {"bader_charge_without_and_with_the_hole_e": [-1.67, -1.42], "correction_for_the_hole's_images_already_included_eV": 2.19}}], "agreement_of_the_functionals": {"shifts_whose_sign_they_agree_on": 5, "shifts_whose_sign_they_disagree_on": 0, "their_mean_span": "0.12 eV, or 5% of the shifts' mean size"}, "clean_face's_top_atoms'_binding_energies_in_r²SCAN_eV": ["N bonded to 2 H and Si, 0.0 Å deep: 402.16", "Si bonded to 4 N, 1.4 Å deep: 104.83", "N bonded to H and 2 Si, 1.5 Å deep: 400.95", "N bonded to 3 Si, 1.2 Å deep: 400.59", "Si bonded to 4 N, 2.9 Å deep: 104.71", "N bonded to 3 Si, 2.9 Å deep: 400.64"], "structure": {"about": "In Å, with z along the outward normal. The atoms with lines are numbered, and the rest of the species and the slab's nearest atoms follow.", "cell_ang": [[13.158, 0.0, 0.0], [-6.579, 11.395, 0.0], [0.0, 0.0, 21.0]], "atoms": ["Si1 0.00 0.00 0.00", "F2 -1.05 -0.64 1.05", "Si3 -0.66 -0.92 -2.04", "N4 -0.16 1.66 0.36", "F 1.38 -0.65 0.50", "H -0.59 1.91 1.24", "H 0.44 2.40 0.02", "N 0.00 -2.50 -2.10", "N -0.16 -0.15 -3.50", "N -2.37 -1.15 -1.89", "H -0.40 -3.13 -1.40", "H -1.76 1.72 -1.31", "H 1.57 -2.88 -0.40", "H 3.72 -0.70 -0.44", "H 1.56 2.01 -1.46", "H -2.37 -2.96 0.22", "Si -0.66 -0.96 -4.94", "Si -3.03 -2.75 -2.01", "Si -3.42 0.21 -2.01", "H -3.90 -0.13 0.25", "Si 0.84 1.25 -3.48", "N 1.82 1.23 -2.07", "H 4.02 0.78 0.23", "N -2.40 1.57 -2.10", "Si 0.50 -3.37 -3.48", "N 4.12 0.21 -0.61", "H -2.86 3.13 -0.39", "N 2.16 -3.68 -0.60", "H -0.44 4.46 -1.42"]}, "run_times": ["the ground state of a slab in VASP, in PBEsol and then r²SCAN and then HSE06, with its answer to a field (162 atoms): 1,339 s on 16 vCPUs (AMD EPYC).", "a core hole of a slab in VASP, in PBEsol and then r²SCAN and then HSE06, 4 runs (162 atoms): 677 to 1,200 s each on 16 vCPUs (AMD EPYC)."]}